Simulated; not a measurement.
{"material": "amorphous Sn₅₁Zn₁₈In₁₇Ga₁₄ oxide", "nominal_atomic_percent": {"Ga": 5.25, "In": 6.38, "O": 62.48, "Sn": 19.14, "Zn": 6.75}, "how_its_cells_were_made": "The learned potential PET-MAD-S 1.6 cooled 6 melts of about 102 atoms (starting temperature 3400 to 4100 K) at 76 to 89 K/ps, with its pressure corrected to DFT's, to 45% of their starting temperature, and then to 300 K in a few ps. VASP, in r²SCAN+rVV10 without spin, then relaxed each glass's atoms and volume at 0 K. Springs kept the hot anions from pairing. So fast a quench leaves more disorder than a real glass has, and the composition may really crystallise or unmix.", "cell": "Number 4 of 6. One cell's values scatter about the glass's.", "atoms_in_the_cell": {"Ga": 6, "In": 6, "O": 62, "Sn": 19, "Zn": 6}, "structure": {"method": "A learned potential's quench, last relaxed in r²SCAN+rVV10 by our DFT code.", "cubic_cell_side_angstrom": 10.81, "positions_angstrom": {"Ga": [[10.05, 6.86, 3.69], [3.47, 9.27, 6.84], [3.48, 1.38, 6.77], [2.0, 3.59, 5.89], [9.71, 2.54, 5.11], [1.03, 8.95, 4.48]], "In": [[7.24, 5.73, 4.66], [7.23, 2.48, 7.36], [1.41, 7.94, 1.47], [0.51, 6.12, 9.86], [4.3, 8.47, 3.61], [6.78, 5.57, 9.18]], "O": [[1.55, 4.51, 4.31], [2.66, 7.9, 7.91], [2.17, 0.05, 6.97], [0.55, 2.33, 6.0], [10.75, 0.0, 8.51], [10.65, 9.19, 6.23], [8.45, 5.95, 2.82], [2.37, 6.91, 10.76], [9.87, 3.24, 3.41], [5.22, 1.87, 2.9], [1.99, 9.37, 2.79], [5.91, 6.92, 3.46], [8.35, 2.38, 0.75], [3.23, 5.69, 5.98], [8.0, 6.27, 7.54], [7.89, 9.08, 5.69], [0.71, 0.06, 4.38], [2.84, 8.82, 5.17], [3.5, 2.46, 5.23], [4.77, 9.54, 1.76], [8.94, 2.01, 8.75], [7.14, 0.31, 7.73], [10.15, 4.24, 1.01], [3.13, 7.0, 2.68], [3.1, 0.91, 1.4], [7.49, 8.51, 1.53], [5.87, 0.8, 0.44], [1.74, 2.39, 2.88], [8.6, 8.8, 8.66], [8.71, 10.38, 10.7], [0.83, 2.39, 9.98], [5.85, 4.76, 5.85], [4.59, 10.79, 7.08], [0.39, 6.21, 2.39], [10.12, 8.7, 3.44], [2.2, 9.61, 10.75], [2.06, 5.01, 9.11], [2.95, 2.95, 7.59], [4.96, 6.18, 8.49], [9.16, 6.44, 5.36], [4.74, 9.19, 9.52], [5.18, 8.36, 6.43], [7.23, 3.71, 3.84], [4.29, 4.28, 3.19], [2.28, 4.27, 1.21], [9.76, 4.74, 9.17], [10.67, 6.92, 7.81], [6.78, 4.57, 1.1], [3.07, 1.08, 9.56], [8.01, 0.35, 2.95], [5.05, 6.6, 0.36], [8.72, 3.61, 6.28], [5.62, 10.08, 4.22], [10.57, 7.8, 0.06], [7.86, 6.58, 10.59], [6.2, 1.73, 5.76], [0.86, 7.12, 4.89], [9.24, 0.82, 5.66], [6.66, 3.53, 9.03], [4.29, 3.26, 0.05], [0.18, 0.49, 1.07], [0.76, 4.8, 6.75]], "Sn": [[6.23, 10.16, 6.14], [9.1, 8.0, 6.87], [1.21, 0.36, 10.04], [6.11, 0.1, 2.41], [2.73, 3.23, 9.55], [1.62, 6.65, 6.66], [1.5, 0.47, 2.58], [3.9, 7.43, 9.59], [9.76, 3.07, 10.22], [0.75, 4.19, 2.54], [8.74, 0.02, 8.79], [6.69, 6.64, 1.58], [9.66, 5.11, 7.17], [0.32, 0.35, 6.4], [8.68, 8.37, 10.75], [8.34, 3.94, 2.18], [4.14, 10.53, 0.04], [3.61, 2.81, 1.96], [5.38, 3.14, 4.56]], "Zn": [[3.06, 5.68, 4.04], [3.57, 5.74, 1.24], [8.95, 10.04, 4.27], [9.08, 0.64, 1.44], [6.24, 2.73, 10.79], [4.95, 6.39, 6.56]]}}, "density": {"method": "The volume that VASP's r²SCAN+rVV10 gave after the learned potential's quench.", "known_error": "It was 4% from the measured density (root mean square) in 45 oxide glasses and dense films.", "g_per_cm3": 6.24}, "thermal_conductivity": {"method": "Calculated by the harmonic theory of Allen and Feldman, in r²SCAN+rVV10 without spin, by our plane-wave PAW DFT code. That relaxed the cell's atoms again at its volume, to 0.003 eV/Å, and found its force constants by perturbation theory, at 500 eV and Γ. They were interpolated to 4×4×4 wavevectors, with the long-ranged forces of the Born charges. A mode's diffusivity sums its couplings to the others by the heat flux, and we gave that sum's delta function a Gaussian's standard deviation of 1 meV, which is four spacings of the lower half of the modes. The modes have Bose–Einstein statistics, and the structure is frozen at every temperature. Anharmonicity, the long free paths of sound waves, any electrons' heat and a film's interfaces are left out.", "known_error": "It usually reads low, and it failed its check on films. For about 55 bulk oxide glasses at room temperature, it gave a median 0.8 of the measured value, and 0.65 to 1.1 for eight in ten. About a quarter of those were measured as diffusivities, which we multiplied by our own heat capacities. For 19 oxide and nitride films the median was 0.8 too, but that range was 0.5 to 1.6, and it predicted the changes between one laboratory's films no better than assuming none. In–Zn and In–Ga–Zn oxides read 0.45 to 0.75, and no oxide of Hf or Zr could be checked. Other temperatures are nearly unchecked, and the cold values can be much lower still, as Si₃N₄'s was at 100 K.", "at_300_k_w_per_m_k": 0.749, "along_x_y_and_z_at_300_k_w_per_m_k": [0.753, 0.776, 0.719], "by_temperature_w_per_m_k": {"100 K": 0.411, "150 K": 0.544, "200 K": 0.638, "250 K": 0.703, "300 K": 0.749, "400 K": 0.806, "500 K": 0.837, "600 K": 0.856}}, "dielectric_response": {"method": "Perturbation theory in r²SCAN+rVV10 by our DFT code, on a shifted 2×2×2 mesh, with the ions' part from the harmonic modes at Γ. One soft mode can dominate that part in a cell.", "known_error": "These weren't themselves checked against measurements. In 356 oxide cells both constants were a median 2% above those of a method in VASP, whose static constant erred by about 25% against measured oxides. That one was 1.6 to 1.8 times too high for five of nine films with much La or Zr, and only 0.4 to 0.6 of the four highest measured constants, those of Nb₂O₅, SrTa₂O₆, LaLuO₃ and a bismuth borate.", "electronic_dielectric_constant": 4.23, "static_dielectric_constant": 13.7, "mean_born_charges_e": {"Ga": 3.06, "In": 3.34, "O": -2.05, "Sn": 3.97, "Zn": 2.22}}, "run_times": ["r²SCAN+rVV10 relaxation, perturbation theory with a field and Allen–Feldman sums in our DFT code (99 atoms): 683 s on 16 vCPUs (AMD EPYC)."]}